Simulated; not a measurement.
{"material": "amorphous SiO₂/largely crystalline HfO₂ with an oxide layer of Po, at 10.9×10¹⁴ cations/cm²", "family": "thinner and thicker dipole layers between amorphous silica and largely crystalline hafnia", "design": {"dopant": "Po", "codopant": null, "share": 50, "cations": 12}, "added_cations_1e14_per_cm2": {"Po": 10.88}, "method": "Learned potentials made this structure. NEP89 quenched the two films, and PET-MAD relaxed them, and then, with every mass set to 25 u, melted the middle of the stack at 5000 K, held it at 3200 K for 4.5 ps, cooled it to 1400 K in 9 ps and then to 100 K, and relaxed it. r²SCAN at 500 eV (PAW, Γ point, dipole correction) then relaxed it for up to 12 steps, towards 0.12 eV/Å. Atoms tagged 0 stayed where the potentials put them, and those tagged 2 moved as one body. The undoped stacks' and crystalline oxides' values were calculated beforehand in the DFT code, with the same PAW files. A threshold shift is the vacuum step of a blank, which is the same stack with a layer of HfO₂, less this stack's. The blank's layer has as many cations as this one. What HSE06 adds to the blank is taken from a blank with eight. No cell was tested for whether bonds still join the silica to the hafnia.", "check_against_measurements": "At this dose the method failed its check. With La, Al and Y, mean shifts from the blank were 0.37 V off, where predicting no shift gives 0.29, though the three came out in the measured order. From the stack with no layer, which wasn't the check's zero, they were 0.20 V off. The measured values were interpolated or scaled from other doses, and the other elements and quantities are unchecked at this one. No measured shift was compared for Po.", "limits": "There is no silicon channel, gate metal or fixed charge, and the layer was put at the interface by hand. The potentials have no explicit long-range electrostatics. PET-MAD's energies favour large dipoles more than r²SCAN's do, so it probably exaggerates differences between layers. The slab's free faces can set its gap. The melt's height is fixed by an assumed volume for each oxide, which the added thickness mostly repeats.", "note": "This is one small glass. Its step scatters from glass to glass by 0.6 to 1.2 V, depending on the layer, so only the mean of many is a prediction. A state's shares are as the DFT code divides it among the atoms, and another division would give other shares.", "zero_of_the_shifts": "The blank only adds HfO₂ to HfO₂, which should shift nothing, yet its vacuum step lies 0.41 ± 0.05 V from that of the stack with no layer, for an unknown cause. So the zero of these shifts is unsure by about that much, and those from the blank were mostly more negative than the measured ones.", "threshold_shift_of_all_cells_V": {"mean": -0.994, "standard_error": 0.062, "cells": 125, "mean_from_the_stack_with_no_layer": -0.578}, "r2SCAN": {"vacuum_step_hafnia_less_silica_eV": -0.935, "slab_gap_eV": 2.557, "highest_filled_state_shares": {"O": 0.96, "Si": 0.0, "Hf": 0.04, "Po": 0.0}, "lowest_empty_state_shares": {"O": 0.5, "Si": 0.03, "Hf": 0.0, "Po": 0.46}, "threshold_shift_V": -0.91, "largest_force_left_eV_per_angstrom": 0.344, "dopants": {"Po": {"effective_coordination_number": 3.93, "oxygen_bond_angstrom": 2.1, "share_of_its_oxygens_on_Si": 0.34, "share_of_its_oxygens_on_Hf": 0.47}}, "Si_O_Si_bridges": 41, "oxygens_on_one_Si": 15, "O_O_bonds": 0}, "structure_from_the_learned_potentials": {"cell_angstrom": [10.5, 10.5, 31.0], "elements": "O O Si O O O O Si Si O O Si O O O Si O O Si Si Si O O Si O O O Si O O Si Si O O O O O Si Si O O O Si Si O O Si O O Si O O O O O O O O O Si O Si Si O O O O Si Si O O Si O Hf O Hf O Hf Hf O O Hf Hf O O O O Hf O O O O O O O Hf O Hf O Hf O Hf O O Hf O O Hf O O O Hf O Hf O O O O O Hf O O O Hf O O O O Hf Hf O Hf Hf Hf O O O Hf O O O O O Hf O O O Po O O Po O O O Po O O Po O O O O Po Po Po O O Po O Po O O O Po O O O Po O Po", "tags": "011101000101001110010010000011001100010010101110111010100001101011110111112211121121222211222112111112122111222222221111121112121221121222211222111111111111111111111111111111111111", "positions_angstrom": [[2.293, 9.936, 7.201], [8.934, 0.473, 11.155], [8.533, 7.153, 14.651], [3.022, 5.013, 11.053], [10.026, 10.475, 7.406], [9.455, 2.808, 12.14], [7.614, 9.796, 6.097], [3.198, 8.731, 6.606], [0.568, 2.601, 8.674], [3.725, 0.053, 17.197], [9.346, 1.275, 5.309], [2.438, 9.136, 10.414], [1.461, 1.271, 8.682], [9.196, 4.045, 5.44], [6.196, 5.601, 10.816], [6.59, 6.662, 9.705], [8.458, 4.496, 13.927], [6.15, 9.936, 8.253], [1.002, 10.329, 8.1], [5.646, 2.082, 10.37], [3.392, 6.002, 7.482], [3.493, 7.612, 7.759], [9.514, 5.446, 11.738], [0.441, 7.893, 5.806], [5.853, 1.203, 6.291], [0.282, 7.858, 7.448], [1.754, 5.787, 7.549], [6.083, 5.442, 6.748], [5.152, 2.466, 12.027], [3.731, 9.698, 9.586], [0.398, 6.431, 8.258], [9.341, 2.633, 6.23], [5.878, 8.148, 10.05], [4.103, 2.74, 10.004], [2.081, 8.043, 5.534], [0.166, 2.857, 7.132], [4.703, 9.292, 6.124], [3.155, 4.014, 9.752], [6.062, 10.117, 6.636], [10.09, 9.16, 5.225], [5.806, 5.829, 15.042], [6.029, 2.026, 8.752], [3.062, 6.416, 11.883], [9.2, 10.286, 6.001], [1.141, 9.365, 9.45], [1.59, 3.675, 9.35], [9.52, 6.784, 10.847], [9.614, 5.577, 7.662], [4.052, 3.116, 14.756], [1.131, 7.28, 14.272], [9.711, 2.454, 9.573], [6.267, 6.156, 8.191], [4.465, 6.548, 12.706], [4.55, 5.86, 6.281], [9.618, 8.227, 11.66], [10.116, 6.56, 5.294], [7.469, 5.895, 5.975], [5.995, 3.833, 6.752], [8.076, 2.392, 7.209], [5.325, 9.635, 9.598], [2.803, 7.597, 10.783], [9.087, 5.544, 6.086], [8.767, 2.116, 10.847], [3.85, 4.76, 8.452], [8.19, 7.007, 9.914], [8.367, 8.758, 14.975], [5.786, 0.317, 10.657], [7.117, 9.778, 14.973], [6.465, 2.39, 7.234], [1.885, 6.606, 13.004], [0.285, 6.593, 9.838], [9.682, 4.264, 12.859], [6.505, 6.923, 21.75], [6.338, 8.415, 20.325], [4.666, 0.378, 23.766], [8.158, 1.64, 25.345], [10.048, 7.015, 14.095], [1.114, 5.732, 21.634], [4.647, 8.714, 17.171], [6.404, 2.791, 25.774], [6.454, 1.727, 21.784], [8.49, 5.909, 17.955], [9.905, 4.225, 24.242], [6.428, 4.445, 21.98], [4.666, 5.628, 23.76], [9.912, 0.349, 25.719], [1.155, 0.383, 23.761], [4.66, 6.887, 25.342], [2.937, 9.694, 22.134], [4.603, 7.213, 20.097], [9.914, 8.04, 25.772], [8.162, 8.356, 23.958], [4.663, 8.354, 23.953], [6.467, 5.758, 18.105], [6.36, 9.705, 22.069], [4.659, 1.64, 25.345], [9.993, 1.701, 21.481], [2.894, 3.113, 20.501], [8.162, 9.588, 20.202], [4.637, 0.528, 21.649], [8.161, 7.108, 19.707], [1.156, 1.64, 25.343], [2.254, 2.545, 17.154], [1.155, 3.107, 23.952], [1.158, 6.891, 25.338], [7.247, 3.75, 16.787], [2.871, 4.429, 22.116], [8.312, 0.55, 21.648], [6.415, 0.349, 25.716], [4.658, 3.102, 23.95], [2.908, 5.598, 25.704], [9.911, 9.477, 24.245], [8.154, 5.633, 23.761], [2.907, 4.221, 24.239], [8.156, 3.106, 23.954], [1.15, 5.631, 23.758], [4.574, 9.685, 20.18], [2.889, 6.95, 21.962], [4.586, 1.922, 20.045], [9.988, 8.341, 19.882], [1.254, 4.315, 20.086], [2.909, 8.038, 25.77], [4.13, 6.728, 16.993], [4.645, 5.88, 21.618], [9.902, 4.596, 22.162], [6.409, 5.598, 25.718], [9.904, 9.761, 22.151], [6.409, 8.039, 25.775], [2.924, 8.387, 20.5], [6.414, 9.473, 24.247], [8.166, 0.382, 23.763], [1.104, 0.517, 21.616], [8.311, 5.846, 21.554], [6.407, 4.224, 24.244], [6.212, 8.787, 18.293], [9.906, 2.792, 25.772], [2.909, 0.348, 25.712], [8.16, 6.888, 25.346], [2.908, 2.789, 25.77], [10.221, 7.246, 18.091], [1.168, 9.53, 20.247], [1.161, 8.357, 23.948], [9.905, 5.599, 25.714], [2.912, 9.473, 24.245], [7.467, 6.997, 13.339], [5.711, 9.22, 15.513], [4.459, 4.46, 20.124], [8.277, 2.778, 15.404], [1.684, 1.577, 19.617], [8.051, 1.66, 19.776], [1.721, 6.563, 17.786], [7.585, 0.607, 15.802], [1.367, 7.012, 19.981], [10.004, 4.542, 17.735], [4.951, 1.558, 13.756], [6.999, 10.271, 13.38], [2.501, 1.555, 13.432], [6.152, 5.358, 13.007], [2.642, 8.374, 18.177], [2.298, 9.963, 11.8], [8.458, 4.561, 19.855], [8.359, 6.413, 16.05], [8.152, 0.289, 18.123], [5.245, 4.963, 16.737], [7.806, 9.36, 11.662], [9.936, 7.061, 21.576], [9.307, 1.901, 17.465], [6.292, 3.161, 20.277], [7.234, 2.556, 10.774], [1.019, 0.103, 13.309], [1.606, 6.68, 15.689], [0.919, 1.078, 15.313], [1.471, 8.905, 14.353], [1.816, 0.625, 17.636], [2.845, 1.712, 21.925], [6.605, 2.681, 14.231], [0.572, 4.114, 13.631], [1.911, 2.975, 15.01], [9.895, 9.858, 18.329], [9.98, 3.164, 19.26]]}, "structure_after_r2SCAN": {"cell_angstrom": [10.5, 10.5, 31.0], "elements": "O O Si O O O O Si Si O O Si O O O Si O O Si Si Si O O Si O O O Si O O Si Si O O O O O Si Si O O O Si Si O O Si O O Si O O O O O O O O O Si O Si Si O O O O Si Si O O Si O Hf O Hf O Hf Hf O O Hf Hf O O O O Hf O O O O O O O Hf O Hf O Hf O Hf O O Hf O O Hf O O O Hf O Hf O O O O O Hf O O O Hf O O O O Hf Hf O Hf Hf Hf O O O Hf O O O O O Hf O O O Po O O Po O O O Po O O Po O O O O Po Po Po O O Po O Po O O O Po O O O Po O Po", "tags": "011101000101001110010010000011001100010010101110111010100001101011110111112211121121222211222112111112122111222222221111121112121221121222211222111111111111111111111111111111111111", "positions_angstrom": [[2.293, 9.936, 7.201], [8.938, 0.479, 11.033], [8.512, 7.165, 14.574], [3.018, 5.006, 11.035], [10.026, 10.475, 7.406], [9.49, 2.758, 12.093], [7.614, 9.796, 6.097], [3.198, 8.731, 6.606], [0.568, 2.601, 8.674], [3.787, -0.234, 16.969], [9.346, 1.275, 5.309], [2.479, 9.114, 10.351], [1.461, 1.271, 8.682], [9.196, 4.045, 5.44], [6.155, 5.616, 10.795], [6.565, 6.669, 9.694], [8.547, 4.37, 13.894], [6.15, 9.936, 8.253], [1.002, 10.329, 8.1], [5.641, 2.074, 10.376], [3.392, 6.002, 7.482], [3.493, 7.612, 7.759], [9.429, 5.427, 11.672], [0.441, 7.893, 5.806], [5.853, 1.203, 6.291], [0.282, 7.858, 7.448], [1.754, 5.787, 7.549], [6.083, 5.442, 6.748], [5.188, 2.418, 12.044], [3.722, 9.729, 9.488], [0.398, 6.431, 8.258], [9.341, 2.633, 6.23], [5.864, 8.166, 10.045], [4.104, 2.74, 10.019], [2.081, 8.043, 5.534], [0.166, 2.857, 7.132], [4.703, 9.292, 6.124], [3.157, 4.006, 9.745], [6.062, 10.117, 6.636], [10.09, 9.16, 5.225], [5.899, 5.727, 15.01], [6.029, 2.026, 8.752], [3.063, 6.441, 11.8], [9.2, 10.286, 6.001], [1.137, 9.365, 9.448], [1.593, 3.666, 9.351], [9.499, 6.794, 10.829], [9.614, 5.577, 7.662], [3.875, 3.25, 14.548], [1.098, 7.38, 14.111], [9.695, 2.498, 9.531], [6.267, 6.156, 8.191], [4.414, 6.513, 12.718], [4.55, 5.86, 6.281], [9.585, 8.249, 11.621], [10.116, 6.56, 5.294], [7.469, 5.895, 5.975], [5.995, 3.833, 6.752], [8.076, 2.392, 7.209], [5.3, 9.646, 9.573], [2.912, 7.571, 10.629], [9.087, 5.544, 6.086], [8.764, 2.122, 10.795], [3.85, 4.76, 8.452], [8.16, 7.042, 9.907], [8.287, 8.736, 15.045], [5.777, 0.309, 10.636], [6.986, 9.682, 14.804], [6.465, 2.39, 7.234], [1.806, 6.77, 12.788], [0.277, 6.607, 9.835], [9.718, 4.243, 12.772], [6.617, 6.417, 21.376], [6.471, 7.903, 19.93], [4.802, -0.148, 23.362], [8.294, 1.114, 24.941], [10.016, 7.08, 13.991], [1.26, 5.223, 21.253], [4.701, 8.435, 16.95], [6.54, 2.265, 25.37], [6.589, 1.257, 21.409], [8.578, 5.51, 17.676], [10.041, 3.7, 23.839], [6.552, 3.933, 21.577], [4.802, 5.102, 23.356], [10.048, -0.177, 25.315], [1.291, -0.143, 23.358], [4.796, 6.361, 24.938], [3.108, 9.22, 21.759], [4.725, 6.756, 19.736], [10.05, 7.515, 25.368], [8.298, 7.83, 23.555], [4.799, 7.829, 23.55], [6.557, 5.599, 17.986], [6.478, 9.195, 21.64], [4.795, 1.114, 24.941], [10.1, 1.197, 21.077], [3.055, 2.648, 20.085], [8.258, 9.172, 19.784], [4.774, 0.036, 21.246], [8.304, 6.699, 19.456], [1.292, 1.115, 24.94], [2.253, 2.118, 16.811], [1.291, 2.581, 23.548], [1.294, 6.365, 24.935], [7.537, 3.681, 16.75], [3.028, 3.916, 21.702], [8.403, 0.102, 21.257], [6.551, -0.176, 25.313], [4.794, 2.576, 23.546], [3.044, 5.072, 25.3], [10.047, 8.952, 23.842], [8.29, 5.107, 23.358], [3.043, 3.695, 23.836], [8.292, 2.58, 23.55], [1.286, 5.105, 23.355], [4.67, 9.232, 19.738], [3.03, 6.446, 21.604], [4.736, 1.456, 19.66], [10.088, 7.979, 19.732], [1.42, 3.842, 19.653], [3.045, 7.512, 25.366], [4.159, 6.428, 16.828], [4.776, 5.384, 21.227], [10.048, 4.067, 21.732], [6.545, 5.072, 25.314], [9.991, 9.217, 21.686], [6.545, 7.514, 25.372], [3.057, 7.916, 20.167], [6.55, 8.947, 23.844], [8.302, -0.143, 23.359], [1.239, 0.07, 21.257], [8.44, 5.358, 21.209], [6.543, 3.699, 23.84], [6.373, 8.466, 17.912], [10.042, 2.266, 25.368], [3.045, -0.177, 25.308], [8.296, 6.362, 24.942], [3.044, 2.264, 25.366], [10.276, 6.887, 17.842], [1.332, 9.072, 19.956], [1.297, 7.832, 23.544], [10.041, 5.073, 25.31], [3.048, 8.948, 23.841], [7.454, 6.99, 13.279], [5.584, 8.998, 15.197], [4.585, 4.007, 19.666], [8.286, 2.608, 15.242], [1.781, 1.094, 19.215], [8.112, 1.177, 19.357], [1.738, 6.273, 17.486], [7.207, 0.577, 15.622], [1.499, 6.548, 19.649], [10.198, 4.171, 17.368], [4.889, 1.666, 13.817], [7.091, 10.148, 13.208], [2.474, 1.432, 13.448], [6.124, 5.363, 12.974], [2.668, 8.075, 17.897], [2.405, 9.881, 11.762], [8.567, 4.11, 19.49], [8.388, 6.288, 15.886], [8.381, -0.182, 17.771], [5.334, 4.786, 16.646], [7.802, 9.375, 11.457], [10.09, 6.546, 21.269], [9.436, 1.521, 17.136], [6.434, 2.677, 19.882], [7.235, 2.564, 10.766], [0.92, 0.112, 13.048], [1.692, 6.729, 15.445], [0.372, 1.227, 14.805], [1.333, 9.026, 14.254], [1.861, 0.186, 17.346], [2.971, 1.235, 21.507], [6.442, 2.868, 14.37], [0.69, 4.161, 13.392], [1.726, 2.892, 14.861], [10.171, 9.55, 18.147], [10.125, 2.775, 18.864]]}, "run_times": ["melt and quench of 2 cells with the learned potential PET-MAD, 64 runs (180 atoms): 2,282 to 5,614 s each on 4 vCPUs (AMD EPYC, Intel Xeon).", "r²SCAN relaxation, 125 runs (180 atoms): 620 to 2,383 s each on 16 vCPUs (AMD EPYC, Intel Xeon).", "HSE06 single point, 4 runs (180 atoms): 995 to 1,113 s each on 16 vCPUs (AMD EPYC)."]}